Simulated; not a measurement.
{"formula": "WNiP2", "space_group": "P6_3/mmc", "property": "phonon-limited electrical resistivity", "method": {"name": "Harmonic phonons and their coupling to the electrons by linear response in PBEsol, with spin–orbit coupling, and then the Boltzmann equation, whose result our own script scales to the converged plasma energy", "program": "dft", "known_error": "In our tests on 16 heavy metals it gave 0.6 to 1.3 times the measured resistivities, and typically 0.85 times."}, "notes": ["The mesh of phonons stands for a supercell 11 Å wide. The electrons' smearing of 0.4 eV, with which the phonons were calculated, can hide a weak charge-density wave. For the sums over the Fermi surface, the phonons and their coupling were interpolated onto a much denser mesh.", "The resistivity that is given without an axis is the inverse of the conductivity's mean over directions, the mean free path is a mean too, and the plasma energy a root mean square.", "In our tests on 19 superconductors, which were without spin–orbit coupling, λ in PBEsol missed the value inferred from experiment by a factor of 1.4 on average.", "It's in PBEsol since we don't run r²SCAN's linear response with spin–orbit coupling."], "caution": "Some of these results are doubtful; see the notes after them.", "values": {"resistivity_300K_microohm_cm": 24, "resistivity_by_axis_300K_microohm_cm": {"a": 24, "c": 23}, "resistivity_rise_300K_percent_per_K": 0.38, "resistivity_77K_microohm_cm": 3.6, "resistivity_of_8nm_wire_along_best_of_three_axes_300K_microohm_cm": 43, "current_weighted_mean_free_path_300K_nm": 9.9, "drude_lifetime_300K_fs": 16, "electronic_thermal_conductivity_by_wiedemann_franz_300K_W_per_m_K": 31, "plasma_energy_eV": 3.5, "plasma_energy_by_axis_eV": {"a": 3.5, "c": 3.6}, "root_mean_square_fermi_speed_1e6_m_per_s": 0.5, "states_of_both_spins_at_fermi_level_per_eV_per_atom": 0.25, "electron_phonon_coupling_lambda": 0.3, "transport_electron_phonon_coupling": 0.29, "phonon_energy_below_which_half_of_the_transport_coupling_lies_meV": 14, "phonon_energy_below_which_half_of_the_resistivity_at_77K_lies_meV": 13}, "structure": {"cell": {"a": 3.331, "c": 11.174}, "sites": [["W", "2b", 0, 0, 0.25], ["Ni", "2a", 0, 0, 0], ["P", "4f", "1/3", "2/3", 0.1127]], "relaxed_in": "r²SCAN", "starting_structure": "a calculated one from the Materials Project"}, "ground_state": {"method": "r²SCAN", "program": "dft", "energy_above_hull_meV_per_atom": 0, "magnetic_order": "none"}, "notes_on_the_results": {"notes": ["The values aren't for the structure given, but for the one to which it relaxes again in PBEsol without spin–orbit coupling, where its volume is 1.7% smaller.", "In μΩ cm, the resistivity is 1207 times the transport coupling, λ_tr, over the square of the plasma energy in eV, times 0.93 for how fully 300 K excites the phonons, and times 0.93 for the rest: the current favours the states that scatter least, and the bands change within kT of the Fermi level. The rise with temperature and the value at 77 K are by Ziman's formula, which at 77 K lay 10 to 80% above the full Boltzmann equation in our tests.", "The wire is a square one along c, the best of three directions at right angles, whose walls scatter every electron diffusely. Wires in other directions may differ: in our two tests on cubic metals, they gave up to 7% more in NiAl, and about twice as much in ReO₃.", "The mean free path isn't scaled to the converged plasma energy, and its convergence with the mesh for the Fermi surface wasn't checked. With an eighth of the points on the mesh for the Fermi surface, the resistivity comes out 1% lower, and the wire's differs by under 1%. The full mesh's density of states is within 3% of the converged one. The phonons' own mesh wasn't refined. At q = (0, 0, 0.5) and q = (0.5, 0, 0.5) in the reciprocal axes of the cell that is given, where a distortion would double the primitive cell, the phonons are merely interpolated, so an instability there could be missed.", "The remaining notes are on the crystal's structure and ground state.", "Learned potentials relaxed some other structures of this formula and put them higher, and DFT didn't calculate them, so one may still be lower."]}, "run_times": {"this_property": ["PBEsol single point, 2 runs (8 atoms): 4 s (1,125 k-points) and 6 s (98 k-points) on 4 vCPUs.", "PBEsol relaxation (8 atoms, 484 k-points, 5 steps): 17 s on 4 vCPUs (Intel Xeon).", "PBEsol+SOC DFPT electron–phonon coupling with its ground state, Boltzmann resistivity and Eliashberg equations (8 atoms, 432 k-points, 16-point q-mesh, 8,192-point fine k- and q-mesh): 74 min on 60 vCPUs (Intel Xeon).", "Together these used 74 vCPU-hours."]}}